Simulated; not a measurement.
{"formula": "CH3N4NaO2", "space_group": "P2_1/c", "property": "spin–orbit splittings at the band edges", "method": {"name": "r²SCAN with spin–orbit coupling", "program": "dft", "known_error": "In our tests on 11 semiconductors with no atom heavier than tellurium, r²SCAN's split-off energies were typically 5% under the measured ones (in Carrier and Wei, arXiv:cond-mat/0403409), while its gaps are usually too narrow, and its spin splittings have had only one test against measurement (Sakano et al., arXiv:1205.3005)."}, "notes": ["The bands, and so the gap, were made self-consistent with spin–orbit coupling, with no atom moved.", "The crystal has an inversion, which with time reversal keeps every level twofold, so no band's spins are split.", "Coordinates of k are in the reciprocal axes of the conventional cell.", "The remaining notes are on the crystal's structure and ground state.", "The gap in r²SCAN+rVV10 is typically 20 to 30% too narrow, by our tests."], "caution": "The crystal's structure or ground state is in some doubt; see the notes after the results.", "structure": {"cell": {"a": 3.433, "b": 15.153, "c": 8.569, "beta": 107.64}, "sites": [["Na", "4e", 0.1402, 0.0735, 0.3713], ["C", "4e", 0.0534, 0.6364, 0.8155], ["O", "4e", 0.2093, 0.581, 0.9263], ["O", "4e", 0.4753, 0.0487, 0.1744], ["N", "4e", 0.0975, 0.2364, 0.3163], ["N", "4e", 0.1268, 0.7251, 0.8225], ["N", "4e", 0.2243, 0.1224, 0.8333], ["N", "4e", 0.3043, 0.2013, 0.9068], ["H", "4e", 0.3264, 0.7392, 0.4176], ["H", "4e", 0.3611, 0.0718, 0.0644], ["H", "4e", 0.5333, 0.5137, 0.6586]], "relaxed_in": "r²SCAN+rVV10", "starting_structure": "a measured one from the Crystallography Open Database"}, "values": {"r²SCAN_gap_without_the_coupling_eV": 4.22, "r²SCAN_gap_with_the_coupling_eV": 4.22, "valence_top_at": "near k = (0.03, 0, 0.31)", "conduction_bottom_at": "Γ", "valence_spin_splitting_meV": 0, "valence_spin_splitting_coefficient_α_eV_Å": 0, "conduction_spin_splitting_meV": 0, "conduction_spin_splitting_coefficient_α_eV_Å": 0}, "ground_state": {"method": "r²SCAN+rVV10", "program": "dft", "energy_above_hull_meV_per_atom": 175, "magnetic_order": "none"}, "notes_on_the_results": {"notes": ["Without the coupling, neither edge is a threefold level that lies clear of the other bands, so no split-off energy is given.", "The remaining notes are on the crystal's structure and ground state.", "Its volume ends 5% smaller than in the measured structure from which it began."]}, "run_times": {"this_property": ["r²SCAN single point (44 atoms, 20 k-points): 14 s on 4 vCPUs (AMD EPYC).", "r²SCAN single point (44 atoms, 96 k-points): 15 s on 16 vCPUs (AMD EPYC).", "r²SCAN single point with band energies, 2 runs (44 atoms, 20 k-points): 8 s (bands at 15 k-points) and 14 s (bands at 52 k-points) on 16 vCPUs (AMD EPYC).", "r²SCAN+SOC single point with band energies (44 atoms, 20 k-points, with a search for the band edges over many further k-points): 22 s on 16 vCPUs (AMD EPYC).", "Together these used 17 vCPU-minutes."]}}